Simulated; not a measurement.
{"material": "amorphous Ge₂₅Se₄₆S₂₉", "nominal_atomic_percent": {"Ge": 25.0, "S": 29.0, "Se": 46.0}, "how_its_cells_were_made": "A learned potential (a NEP) cooled 6 melts of about 100 atoms (starting temperature 1200 K) at 0.7 K/ps, under 0.3 GPa, and another, PET-MAD, annealed them. VASP, in r²SCAN+rVV10 without spin, then relaxed each glass's atoms and volume at 0 K. The melts were cooled under a load, which was chosen to bring six trial glasses near their measured densities. So fast a quench leaves more disorder than a real glass has, and the composition may really crystallise or unmix.", "cell": "Number 6 of 6. One cell's values scatter about the glass's.", "atoms_in_the_cell": {"Ge": 25, "S": 29, "Se": 46}, "structure": {"method": "A learned potential's quench, last relaxed in r²SCAN+rVV10 by our DFT code.", "cubic_cell_side_angstrom": 14.467, "positions_angstrom": {"Ge": [[5.24, 13.43, 3.79], [11.37, 1.3, 5.75], [2.21, 11.65, 10.85], [12.58, 9.21, 2.28], [13.25, 12.82, 10.57], [1.09, 3.8, 14.21], [11.13, 12.77, 5.14], [8.22, 13.49, 10.3], [6.84, 1.65, 10.08], [10.33, 7.22, 0.5], [6.28, 7.97, 10.42], [5.12, 4.54, 11.3], [7.19, 7.56, 7.15], [0.97, 10.43, 3.8], [2.98, 7.64, 2.91], [2.03, 9.56, 8.66], [6.29, 9.91, 4.65], [13.38, 1.09, 12.84], [11.01, 12.01, 8.56], [13.02, 3.76, 11.7], [3.83, 14.43, 0.83], [3.92, 7.55, 6.22], [7.63, 8.33, 13.36], [7.05, 1.11, 1.42], [7.29, 4.36, 2.94]], "S": [[5.69, 6.22, 6.17], [6.06, 14.05, 10.52], [3.03, 1.48, 2.31], [2.31, 6.79, 4.87], [2.68, 9.82, 2.53], [10.57, 9.67, 3.23], [4.06, 5.48, 13.04], [3.6, 14.0, 5.21], [11.64, 7.7, 6.84], [0.36, 10.19, 7.28], [5.93, 5.89, 9.71], [6.26, 9.07, 8.51], [4.16, 3.33, 8.3], [3.71, 3.08, 10.25], [3.3, 12.03, 12.75], [10.33, 6.18, 6.46], [4.48, 12.57, 1.89], [5.54, 0.91, 14.25], [8.26, 8.49, 11.24], [0.9, 13.29, 10.04], [8.01, 6.49, 3.1], [13.5, 10.8, 1.03], [8.99, 1.08, 9.8], [9.23, 9.14, 0.19], [11.63, 4.9, 10.36], [11.58, 11.14, 6.56], [4.36, 9.68, 5.77], [14.16, 1.96, 10.93], [5.19, 4.33, 3.07]], "Se": [[2.21, 13.86, 13.61], [14.36, 12.16, 2.55], [3.41, 3.46, 13.8], [8.64, 11.82, 8.66], [12.25, 4.49, 4.06], [1.46, 6.92, 1.23], [8.26, 8.97, 5.6], [6.27, 2.52, 7.96], [11.56, 2.59, 13.16], [12.58, 6.88, 10.17], [13.73, 3.41, 5.55], [0.09, 5.29, 12.62], [1.41, 11.54, 5.89], [6.82, 12.19, 4.99], [2.02, 0.19, 3.77], [12.94, 13.25, 12.89], [8.6, 3.51, 4.93], [9.63, 5.7, 13.3], [0.78, 4.77, 1.89], [9.46, 0.01, 13.54], [12.66, 7.53, 0.58], [5.72, 9.68, 13.6], [8.61, 13.82, 1.17], [13.38, 6.88, 7.97], [9.24, 12.55, 12.2], [10.54, 2.78, 3.85], [7.35, 6.02, 13.85], [0.36, 1.56, 0.22], [2.87, 7.37, 8.37], [6.95, 3.15, 11.91], [11.95, 14.13, 9.08], [12.92, 14.34, 4.75], [6.37, 1.03, 3.67], [10.17, 6.41, 2.73], [13.88, 8.7, 4.19], [12.27, 10.71, 10.11], [5.31, 7.26, 2.53], [1.09, 9.54, 10.87], [6.07, 9.54, 2.35], [3.64, 11.28, 8.99], [12.24, 2.91, 7.28], [10.42, 11.85, 3.04], [4.53, 8.52, 11.94], [9.56, 14.33, 6.1], [8.27, 3.13, 1.11], [8.82, 6.09, 8.08]]}}, "density": {"method": "The volume that VASP's r²SCAN+rVV10 gave after the learned potential's quench.", "known_error": "It was about 4% under the measured density in 32 chalcogenide glasses and films.", "g_per_cm3": 3.5}, "thermal_conductivity": {"method": "Calculated by the harmonic theory of Allen and Feldman, in r²SCAN+rVV10 without spin, by our plane-wave PAW DFT code. That relaxed the cell's atoms again at its volume, to 0.003 eV/Å, and found its force constants by perturbation theory, at 300 eV and Γ. They were interpolated to 4×4×4 wavevectors, with the long-ranged forces of the Born charges. A mode's diffusivity sums its couplings to the others by the heat flux, and we gave that sum's delta function a Gaussian's standard deviation of 0.48 meV, which is four spacings of the lower half of the modes. The modes have Bose–Einstein statistics, and the structure is frozen at every temperature. Anharmonicity, the long free paths of sound waves, any electrons' heat and a film's interfaces are left out.", "known_error": "It usually reads low, and it failed its check on changes. For about 35 chalcogenide glasses and films at room temperature, it gave a median of about 0.75 of the measured value, and 0.6 to 1.15 for eight in ten. Most bulk selenides read about 0.7, as did Ge₂Sb₂Te₅, the best-measured film, while one laboratory's films and two Te-rich glasses mostly read high. It followed the changes among bulk Ge–Ga–Se glasses, but among like tellurides it did worse than assuming none. Other temperatures are unchecked, and many such glasses soften or crystallise below 600 K.", "at_300_k_w_per_m_k": 0.131, "along_x_y_and_z_at_300_k_w_per_m_k": [0.136, 0.128, 0.128], "by_temperature_w_per_m_k": {"100 K": 0.116, "150 K": 0.124, "200 K": 0.128, "250 K": 0.13, "300 K": 0.131, "400 K": 0.132, "500 K": 0.133, "600 K": 0.133}}, "dielectric_response": {"method": "Perturbation theory in r²SCAN+rVV10 by our DFT code, on one shifted k-point, with the ions' part from the harmonic modes at Γ. One soft mode can dominate that part in a cell.", "known_error": "These weren't checked against measurements, and defect levels in a quenched cell's gap can inflate them. In 99 chalcogenide cells the electronic constant was a median 6% above that of a method in VASP, and the static one 9%.", "electronic_dielectric_constant": 5.39, "static_dielectric_constant": 7.15, "mean_born_charges_e": {"Ge": 2.41, "S": -1.04, "Se": -0.65}}, "run_times": ["r²SCAN+rVV10 relaxation, perturbation theory with a field and Allen–Feldman sums in our DFT code (100 atoms): 984 s on 16 vCPUs (Intel Xeon)."]}